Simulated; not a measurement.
{"material": "amorphous Ge₃₇Te₆₃", "family": "selector and phase-change alloys", "design": {"base": "Te", "second": "Ge", "second_percent": 37, "third": null, "third_percent": 0, "fourth": null, "fourth_percent": 0}, "nominal_atomic_percent": {"Ge": 37.0, "Te": 63.0}, "method": "A learned potential (a NEP) cooled 6 melts of about 100 atoms (starting temperature 1200 K) at 0.7 to 2.1 K/ps, under 0.3 GPa, and another, PET-MAD, annealed them. r²SCAN+rVV10 then relaxed each glass's atoms and volume at 0 K. The melts were cooled under a load, which was chosen to bring six trial glasses near their measured densities. So fast a quench leaves more disorder than a real glass has, and the composition may really crystallise or unmix. VASP then calculated the cells in r²SCAN+rVV10 at one k-point, without spin. A cell counts as relaxed if no force is over 0.15 eV/Å. A learned potential proposes how the ions follow a strain or a field, and directions in which it slides are pinned. That can leave one cell's modulus a fifth too high. The moduli are Voigt's averages, an upper bound. Neighbours are counted within 0.4 Å of the sum of their covalent radii but not across four-membered rings, and their means are over the atoms. The mean bond length averages each kind of bond's median. The formation energy is from the elements' crystals and molecules, whose runs had their own cutoff and k-meshes, with no correction. The electrons' responses are plain r²SCAN's. The spectrum is of independent electrons on a finer mesh, with the empty bands raised by HSE06's shift. Tauc's line is fitted where α is 100,000 to 400,000 per cm. The index is at 1550 nm, from that spectrum alone. The index leaves out the defects' absorption, below the Tauc gap or under 0.25 eV in r²SCAN. A nearly gapless cell's index can be a fifth from the others'.", "check_against_measurements": {"summary": "Against measurements on chalcogenide films and glasses, this method's mean error, and its root-mean-square error in a change, were: density 3% low and 4% (32 cases, and 1 with no value); Young's modulus 14% low and 20% (32 cases); index 7% high and 11% (18 cases); dielectric constant κ 4% high and 24% (8 cases, and 2 with no value); Tauc gap 22% low and 29% (27 cases). Over amorphous materials of all sorts, they were 1% high and 2% for 50 bond lengths, and 1% high and 13% for 53 coordination numbers. Between like materials the Tauc gap did no better than predicting no change. There were too few cases to judge dielectric constant κ. No formation energy or thermal conductivity was compared.", "properties": {"density": {"bar": "met", "least_change_taken_as_resolved": "10%"}, "Young's modulus": {"bar": "missed, with an error in a change of 20%, against a bar of 13% and 44% for predicting no change", "least_change_taken_as_resolved": "22%"}, "refractive index": {"bar": "missed, with an error in a change of 11%, against a bar of 3.5% and 22% for predicting no change", "least_change_taken_as_resolved": "13%"}, "mean bond length": {"bar": "missed, with an error in a change of 2.7% among films, against a bar of 2% and 22% for predicting no change", "least_change_taken_as_resolved": "4%"}, "mean coordination number": {"bar": "missed, with an error in a change of 13% (15% among films), against a bar of 10% and 69% for predicting no change", "least_change_taken_as_resolved": "17%"}}, "failed": {"Tauc gap, between like materials": "an error in a change of 29%, against a bar of 9% and 24% for predicting no change"}}, "remarks": ["Tauc's line is fitted to the cells' mean r²SCAN spectrum of independent electrons, raised by that much, where α is 100,000 to 400,000 cm⁻¹."], "caution": "Some of these results are doubtful; see the notes after them.", "density_g_per_cm3": {"mean": 5.43, "standard_error": 0.043, "cells": 6}, "youngs_modulus_gpa": {"mean": 23.364, "standard_error": 1.255, "cells": 6}, "refractive_index": {"mean": 4.512, "standard_error": 0.092, "cells": 4}, "static_dielectric_constant": {"mean": 25.933, "standard_error": 1.139, "cells": 3}, "tauc_gap_ev": {"mean": 0.468, "standard_error": 0.032, "cells": 4}, "mean_coordination": {"mean": 2.81, "standard_error": 0.022, "cells": 6}, "mean_bond_length_angstrom": {"mean": 2.702, "standard_error": 0.015, "cells": 6}, "formation_energy_ev_per_atom": {"mean": 0.059, "standard_error": 0.002, "cells": 6}, "reuss_lower_bound_on_youngs_modulus_gpa": 21.551, "neighbours": {"Ge": {"Ge": {"number": 0.261, "median_distance_angstrom": 2.555}, "Te": {"number": 3.257, "median_distance_angstrom": 2.682}}, "Te": {"Ge": {"number": 1.913, "median_distance_angstrom": 2.682}, "Te": {"number": 0.481, "median_distance_angstrom": 2.91}}}, "spectrum": {"note": "Near and below the gap it includes the defect states that so fast a quench leaves.", "photon_energy_ev": [0.5, 1.0, 1.5, 2.0, 2.5, 3.0, 3.5], "epsilon_2": [6.58, 8.041, 12.738, 14.28, 14.386, 14.284, 13.706]}, "notes_on_the_results": {"remarks": ["2 of the 6 melts showed Bragg peaks at first, and ended amorphous only when cooled again, faster.", "Cell 3 gave no response to a field. Its gap in r²SCAN is under 0.25 eV, which is too narrow for a finite field.", "Cell 2's response to a field is kept, but is doubtful. Its gap in r²SCAN is under 0.25 eV on the spectrum's finer mesh, and defect levels often inflate such a cell's ε∞, which here is 15.1.", "Where a cell's gap on that mesh is over 0.25 eV, ε∞ is 14.9, 16.8.", "HSE06's highest filled and lowest empty levels at Γ, which may be a defect's, lie 0.90, 0.61, 0.32, 0.94 eV apart in the cells. It puts the six levels on each side of the gap 0.29 eV further apart, on average, than r²SCAN does.", "The cells' own indices are 4.467, 4.266, 4.723, 4.625, and those cells' mean density is 5.409 g/cm³.", "These cells' mean spectrum absorbs at the index's wavelength (α is about 50,000 cm⁻¹), so that figure is the real part."]}, "run_times": ["melt and quench on a learned NEP in LAMMPS, and an anneal on PET-MAD-S 1.6, 6 runs (100 atoms): 1,169 to 1,877 s each on 4 vCPUs (AMD EPYC).", "r²SCAN+rVV10 relaxation in VASP, 6 runs (100 atoms): 411 to 1,979 s each on 16 vCPUs (AMD EPYC, Intel Xeon).", "r²SCAN response to a field in VASP, 3 runs (100 atoms): 2,071 to 3,984 s each on 16 vCPUs (AMD EPYC, Intel Xeon).", "r²SCAN+rVV10 force constants in VASP, 3 runs (100 atoms): 583 to 818 s each on 16 vCPUs (AMD EPYC).", "r²SCAN+rVV10 elastic constants in VASP, 6 runs (100 atoms): 784 to 2,289 s each on 16 vCPUs (AMD EPYC, Intel Xeon).", "HSE06 levels in VASP, 4 runs (100 atoms): 196 to 401 s each on 16 vCPUs (AMD EPYC, Intel Xeon).", "r²SCAN optical spectrum in VASP, 4 runs (100 atoms): 448 to 882 s each on 16 vCPUs (AMD EPYC, Intel Xeon).", "r²SCAN response to a field in VASP, with no result: 59 s on 16 vCPUs (Intel Xeon)."]}